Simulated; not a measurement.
{"formula": "BaTi2O5", "space_group": "Pnma", "property": "point defect", "of": {"defect": "interstitial Ba"}, "method": {"name": "HSE06 supercell at one k-point, with the atoms held where r²SCAN left them after a search in PBEsol, and corrected for its size", "program": "VASP 6.6.1, with our DFT code for the band gap and the permittivities, and pydefect 0.10.1 for the correction", "known_error": "This sort of defect wasn't checked systematically, but donors' levels deeper than 0.1 eV were 0.3 eV from measured ones on average, and anion vacancies' 0.5 eV."}, "notes": ["Charges from +2 to 0 were calculated, in a supercell of 96 atoms whose images lie 10.3 Å apart. There, at one mean-value k-point, away from Γ, VASP relaxed six defect structures with PBEsol, and then, with r²SCAN, the best at each charge that the defect held. A relaxation stops, often at its first step in the second functional, once it is predicted to gain under 4 meV more in the first or 8 meV in the second, and that gain is counted. One that runs out of steps may have up to 50 meV left. The size correction (after Kumagai and Oba) uses a static permittivity of 15 to 25 by axis.", "Only its likeliest places were calculated, so a lower one may have been missed. Only the nearest neighbours are listed, so longer bonds may be left out.", "In such a compound of Ti, HSE06's gap may be too wide as well as too narrow, and the levels' depths err with it.", "The remaining notes are on the crystal's structure and ground state.", "In a wide-gap oxide of Ti, V, Nb, Ta, Mo or W, the gap in r²SCAN is typically 0 to 15% below the measured edge of absorption, by our tests."], "caution": "Some of these results are doubtful; see the notes after them.", "values": {"host_band_gap_eV": 4.54, "stable_charges": [2, 1, 0], "further_charges_may_be_stable": true, "transition_levels": [{"charges": "+2/+1", "above_valence_band_eV": 3.9, "below_conduction_band_eV": 0.64}, {"charges": "+1/0", "above_valence_band_eV": null, "below_conduction_band_eV": null}]}, "structure": {"cell": {"a": 10.304, "b": 3.919, "c": 10.913}, "sites": [["Ba", "4c", 0.05, 0.25, 0.177], ["Ti", "4c", 0.1468, 0.25, 0.5923], ["Ti", "4c", 0.2662, 0.25, 0.8974], ["O", "4c", 0.0996, 0.25, 0.9246], ["O", "4c", 0.1992, 0.25, 0.417], ["O", "4c", 0.2654, 0.25, 0.7201], ["O", "4c", 0.3258, 0.25, 0.0694], ["O", "4c", 0.4893, 0.25, 0.8508]], "relaxed_in": "r²SCAN", "starting_structure": "a calculated one from the Materials Project"}, "ground_state": {"method": "r²SCAN", "program": "our DFT code", "energy_above_hull_meV_per_atom": 1, "magnetic_order": "none"}, "notes_on_the_results": {"notes": ["VASP then ran HSE06 on two of the defect's structures and on the perfect cell, with the atoms held. Those are the states that were stable in r²SCAN or might become so, and the hybrid hasn't tested any other charge. The valence-band top is the perfect cell's highest level, moved by r²SCAN's step from its k-point to the true top, and the gap of 4.5 eV is HSE06's by our DFT code.", "As the Fermi level rises through the gap, the defect's charge goes from +2 to +1, then 0. (+2/+1) lies 3.90 eV above the valence-band top and 0.64 eV below the conduction-band bottom. (+1/0) isn't settled: at a charge of 0, a further electron may well be held like the one before it, but this method can't show by how much. It isn't known whether the defect can turn negative.", "Counting from the valence-band top, the study from r²SCAN's energies, in the same gap, has (+2/+1) at 3.74 eV; (+1/0) not settled. That study's energy at a charge of +1 isn't plain r²SCAN's, whose self-interaction tends to spread a carrier. The trapped electron's energy is taken from its orbital, as calculated in the same structure without that carrier.", "At a charge of +2, it has 5 O at 2.34 to 2.62 Å and 1 Ti at 2.82 Å, and 2 Ba atoms have moved 0.7 Å away from it. At a charge of +1, with one unpaired electron and 81% of the atoms' spin on one Ti, it has 5 O at 2.41 to 2.61 Å and 1 Ti at 2.86 Å, and 2 Ba atoms have moved 0.8 Å away from it.", "At a charge of +1, HSE06 leaves a force of 0.9 eV/Å, net of any in the perfect cell, on an atom, so that state might gain up to some tenths of an eV by relaxing. With self-interaction taken out, the study in r²SCAN traps an electron 0.80 eV from the conduction-band bottom, at a charge of +1. Methods can differ by half an eV or more on such a carrier, even on one structure."]}, "run_times": {"this_property": ["Our DFT code, r²SCAN single point (32 atoms, 24 k-points): 22 s on 4 vCPUs (AMD EPYC).", "Our DFT code, HSE06 single point with band energies (32 atoms, 12 k-points, bands at 1 k-point): 1.8 min on 16 vCPUs (AMD EPYC).", "Our DFT code, r²SCAN single point with band energies (32 atoms, 48 k-points, bands at 4 k-points): 11 s on 16 vCPUs (AMD EPYC).", "Our DFT code, r²SCAN DFPT Γ-point phonons, permittivity and Born charges with their ground state (32 atoms, 24 k-points, further k-points of its own for the field's response): 1.7 min on 16 vCPUs (AMD EPYC).", "pydefect, finite-size charge corrections, 14 runs: 2 to 9 s each on 4 vCPUs (AMD EPYC), summing to 49 s.", "Its runs, timed or not, include those on the perfect crystal, and the semilocal search for the defect's structures."]}}